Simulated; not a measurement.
{"formula": "Au8Al2Sn", "space_group": "C2/m", "property": "Mössbauer parameters", "of": {"nucleus": "197Au"}, "method": {"name": "r²SCAN", "program": "dft", "known_error": "Those of linear gold(I) were 11 to 38% too small, and those of square-planar gold(III) up to 1.9 mm/s off, most of all where the measured one is near zero."}, "notes": ["Spin–orbit coupling is left out, which can move the gradients at and beside Au and Sn. In our tests it moved some heavy elements' by next to nothing, and Bi's in Bi₂Se₃ by over half.", "The line was fitted to shifts from −1.47 to +2.45 mm/s, so one outside that range may be further off."], "caution": "Some of these results are doubtful; see the notes after them.", "values": {"sites": {"Au1": {"isomer_shift_mm_per_s": null, "quadrupole_splitting_mm_per_s": 0.67, "Vzz_1e21_V_per_m2": 6.32, "asymmetry": 0.03, "Vzz_axis": "at 43° to its shortest bond (to Al)"}, "Au2": {"isomer_shift_mm_per_s": null, "quadrupole_splitting_mm_per_s": -0.31, "Vzz_1e21_V_per_m2": -2.87, "asymmetry": 0.18, "Vzz_axis": "towards a neighbouring Al"}, "Au3": {"isomer_shift_mm_per_s": null, "quadrupole_splitting_mm_per_s": 2.06, "Vzz_1e21_V_per_m2": 18.4, "asymmetry": 0.59, "Vzz_axis": "at 55° to its shortest bond (to Al)"}, "Au4": {"isomer_shift_mm_per_s": null, "quadrupole_splitting_mm_per_s": -0.48, "Vzz_1e21_V_per_m2": -4.46, "asymmetry": 0.32, "Vzz_axis": "at 65° to its shortest bond (to Al)"}}}, "structure": {"cell": {"a": 16.183, "b": 3.812, "c": 6.651, "beta": 105.24}, "sites": [["Au", "4i", 0.0919, 0, 0.4411], ["Au", "4i", 0.1767, 0, 0.9386], ["Au", "4i", 0.3194, 0, 0.7309], ["Au", "4i", 0.4522, 0, 0.2756], ["Al", "4i", 0.2959, 0, 0.3305], ["Sn", "2a", 0, 0, 0]], "relaxed_in": "r²SCAN", "starting_structure": "a calculated one from the Alexandria database"}, "ground_state": {"method": "r²SCAN", "program": "dft", "energy_above_hull_meV_per_atom": 44, "magnetic_order": "none"}, "notes_on_the_results": {"notes": ["The parameters are for atoms at rest. Velocities are for the γ ray of 77.3 keV. The splitting has the sign of eQVzz, for the ground level's tabulated quadrupole moment Q of +547 mb (Stone, IAEA, INDC(NDS)-0833, 2021). A site's number counts its element's sites in the structure's order.", "At Au1 the isomer shift comes out as +0.76 mm/s.", "At Au2 the isomer shift comes out as +0.79 mm/s.", "At Au2, a coarser mesh of k-points changes the quadrupole splitting by 0.04 mm/s.", "At Au3 the isomer shift comes out as +3.24 mm/s.", "At Au4 the isomer shift comes out as +1.14 mm/s.", "At Au4, a coarser mesh of k-points changes the quadrupole splitting by 0.05 mm/s.", "By Löwdin's projections in the DFT code, Au1's d orbitals hold 9.70 electrons, and dxy + dx²−y² − (dxz + dyz)/2 − dz² is +0.01, with z along the axis of Vzz; Au3's d orbitals hold 9.66 electrons, and dxy + dx²−y² − (dxz + dyz)/2 − dz² is −0.03, with z along the axis of Vzz; Au4's d orbitals hold 9.70 electrons, and dxy + dx²−y² − (dxz + dyz)/2 − dz² is −0.04, with z along the axis of Vzz. These counts move charge from anions to cations, so they compare only between sites with like neighbours, and to about 0.03 electron. A positive imbalance makes Vzz more positive, but uneven p orbitals, which aren't counted, often outweigh it.", "The isomer shift is against a source in Pt, from the density at the nucleus by a straight line that is fitted to the measured shifts of 12 sites. It misses those by nearly a fifth of their range, so the shift isn't given as a value."]}, "run_times": {"this_property": ["r²SCAN single point with electric field gradients (11 atoms, 1,080 k-points): 47 s on 16 vCPUs (Intel Xeon).", "r²SCAN single point with electric field gradients on a coarser k-mesh as a check (11 atoms, 450 k-points): 41 s on 4 vCPUs (Intel Xeon).", "r²SCAN single point (11 atoms, 450 k-points): 21 s on 16 vCPUs (AMD EPYC).", "Together these used 21 vCPU-minutes."]}}